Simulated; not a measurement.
{"material": "amorphous Ti₀.₆Si₀.₄O₁.₄₅N₀.₃₆ on GaN", "family": "amorphous insulators on GaN and silicon carbide", "design": {"channel": "GaN", "host": "Ti", "guest": "Si", "share": 0.4, "nitrogen": 0.2}, "what": "one cell of amorphous Ti₀.₆Si₀.₄O₁.₄₅N₀.₃₆", "formula": "Ti24N14O59Si16", "method": "Quenched from the melt with the learned potential PET-MAD, which also gave the vibrations, and relaxed with its cell in r²SCAN (our DFT code). The gap with vibrations is from one snapshot, so its difference from the gap at rest is noisy. A gap is at Γ. It passes over one filled level for every 20 anions, and up to as many empty ones that are spread over fewer than ten atoms. The optical permittivity is from r²SCAN in VASP.", "check_against_measurements": {"summary": "Barriers for holes were compared with 18 photoemission values from three groups, mostly of simple oxides on GaN. A change of insulator within one group's values was 0.63 eV off, against 1.03 eV for predicting no change, but among the metal oxides alone it was hardly better than predicting no change. Barriers for electrons failed the same check (1.6 eV off, no better than no change), and oxynitrides, the interface's own dipole and the other properties are unchecked.", "properties": {"barrier for holes": {"bar": "missed, with an error in a change of 0.63 eV, where 0.5 was allowed and predicting no change gives 1.03", "least_change_taken_as_resolved": "0.65 eV"}}, "failed": {"barrier for electrons": "an error in a change of 1.63 eV, against a bar of 0.50 and 1.60 for predicting no change"}}, "known_limit": "Against 12 measured cases on GaN and SiC, ten of this method's conduction edges were within about 0.8 eV, as often high as low. MgO's was about 3 eV too low, and that of an oxide of Al and Ti 1.5 eV too high. So a change in the barrier for electrons between insulators was no better than predicting none.", "caveats": ["By our own rule, a cell is partly crystallised if its cations' strongest Bragg peak is over half a perfect crystal's. Glassy ones have 0.15 to 0.4 of it, and some lie between.", "The hybrid's gaps of these glasses can miss those of real films by about 2 eV either way. Silica's is 9.9 eV against a measured 8.9 (Afanas'ev and Stesmans, 2000), and MgO's barriers on GaN are 2.3 eV for holes and 0.1 for electrons, against a measured 1.2 and 2.8 (Supardan and colleagues, 2019)."], "quench_ps": 13.8, "partly_crystallised": false, "density_g_cm3": 2.816, "optical_permittivity_zz": 3.699, "gap_ev": {"r2scan": 2.691, "hse06": 3.66, "dielectric_dependent_pbe0": 4.599, "dielectric_dependent_pbe0_with_vibrations": 4.76}, "cations": {"Si": {"anions_around": 4.0, "median_bond_angstrom": 1.632}, "Ti": {"anions_around": 4.792, "median_bond_angstrom": 1.888}}, "largest_force_left_ev_angstrom": 0.062, "structure_from_learned_potential": {"lattice_angstrom": [[11.695, 0.0, 0.0], [0.0, 11.695, 0.0], [0.0, 0.0, 11.695]], "sites_fractional": [["O", 0.0333, 0.9341, 0.0241], ["Si", 0.0192, 0.316, 0.0638], ["Ti", 0.9842, 0.5632, 0.0049], ["O", 0.6969, 0.1496, 0.4743], ["O", 0.8227, 0.4648, 0.6676], ["O", 0.5363, 0.6523, 0.7351], ["Ti", 0.8411, 0.517, 0.5221], ["Ti", 0.2584, 0.1809, 0.4638], ["O", 0.3036, 0.4667, 0.1734], ["Ti", 0.3926, 0.5509, 0.7536], ["O", 0.8692, 0.5839, 0.3229], ["O", 0.2328, 0.9224, 0.8512], ["Ti", 0.6976, 0.9235, 0.0097], ["Ti", 0.843, 0.4566, 0.239], ["Ti", 0.8904, 0.7303, 0.389], ["O", 0.2652, 0.8623, 0.0946], ["N", 0.3715, 0.2516, 0.0734], ["N", 0.002, 0.7119, 0.9473], ["O", 0.0798, 0.6715, 0.7069], ["O", 0.5612, 0.4196, 0.0382], ["O", 0.9151, 0.5538, 0.8442], ["O", 0.0294, 0.3353, 0.7013], ["Ti", 0.596, 0.4131, 0.3396], ["N", 0.4225, 0.9052, 0.7132], ["O", 0.7362, 0.7793, 0.4482], ["N", 0.7313, 0.2719, 0.0684], ["N", 0.0046, 0.4604, 0.4999], ["O", 0.8244, 0.838, 0.0187], ["Ti", 0.3502, 0.3256, 0.2189], ["Ti", 0.9157, 0.4081, 0.7934], ["O", 0.2413, 0.0487, 0.6642], ["O", 0.7738, 0.0601, 0.0537], ["O", 0.4244, 0.5008, 0.6036], ["Ti", 0.8239, 0.1903, 0.9376], ["Si", 0.5319, 0.5476, 0.9878], ["O", 0.2446, 0.6755, 0.2188], ["O", 0.1222, 0.8745, 0.5628], ["Ti", 0.2352, 0.336, 0.7322], ["Ti", 0.7644, 0.8024, 0.6036], ["O", 0.7858, 0.3658, 0.3862], ["Si", 0.1985, 0.5484, 0.2061], ["Si", 0.3177, 0.9892, 0.7651], ["Ti", 0.5715, 0.9651, 0.7311], ["O", 0.2243, 0.8714, 0.3174], ["O", 0.8474, 0.0891, 0.8148], ["O", 0.5094, 0.6442, 0.0832], ["O", 0.8308, 0.9411, 0.63], ["Si", 0.2909, 0.8039, 0.2174], ["O", 0.0942, 0.553, 0.114], ["O", 0.2267, 0.2757, 0.8756], ["Ti", 0.5306, 0.2551, 0.0681], ["Si", 0.1265, 0.0079, 0.596], ["N", 0.8002, 0.3397, 0.8748], ["N", 0.0526, 0.6921, 0.4055], ["O", 0.2629, 0.2456, 0.33], ["Si", 0.1969, 0.6124, 0.6674], ["Si", 0.5005, 0.3912, 0.6332], ["O", 0.9519, 0.2365, 0.4989], ["Si", 0.0988, 0.5576, 0.4416], ["Ti", 0.6756, 0.571, 0.7642], ["N", 0.5045, 0.3212, 0.252], ["Si", 0.9497, 0.8469, 0.9584], ["O", 0.0194, 0.0476, 0.6734], ["O", 0.9614, 0.2032, 0.0047], ["O", 0.6379, 0.9445, 0.8719], ["O", 0.4277, 0.7989, 0.2325], ["O", 0.5518, 0.3302, 0.5167], ["O", 0.316, 0.6852, 0.6983], ["N", 0.4059, 0.3056, 0.7146], ["O", 0.5138, 0.5385, 0.3538], ["O", 0.2005, 0.5826, 0.5334], ["Ti", 0.9514, 0.7065, 0.7883], ["Si", 0.7241, 0.1519, 0.1502], ["N", 0.616, 0.8457, 0.6391], ["O", 0.6307, 0.7133, 0.264], ["O", 0.9504, 0.8745, 0.3658], ["O", 0.1442, 0.0725, 0.472], ["O", 0.016, 0.4074, 0.9548], ["Ti", 0.82, 0.215, 0.4093], ["O", 0.3814, 0.096, 0.8291], ["Si", 0.245, 0.2294, 0.0063], ["Si", 0.9079, 0.9905, 0.7364], ["O", 0.689, 0.5526, 0.4846], ["Si", 0.0372, 0.3307, 0.5588], ["N", 0.6607, 0.5602, 0.9174], ["Si", 0.5396, 0.75, 0.168], ["O", 0.541, 0.2236, 0.9077], ["O", 0.5985, 0.4348, 0.72], ["N", 0.5606, 0.1291, 0.6873], ["O", 0.2163, 0.095, 0.0148], ["Ti", 0.0987, 0.8428, 0.4084], ["O", 0.847, 0.5203, 0.0772], ["O", 0.152, 0.2907, 0.0919], ["Ti", 0.7299, 0.4215, 0.006], ["O", 0.6935, 0.4574, 0.2143], ["O", 0.8815, 0.6683, 0.5439], ["O", 0.4212, 0.5388, 0.9063], ["N", 0.2321, 0.4906, 0.7445], ["Ti", 0.5521, 0.1693, 0.5338], ["O", 0.8008, 0.1532, 0.2651], ["N", 0.9391, 0.8722, 0.8146], ["Si", 0.4738, 0.1946, 0.79], ["O", 0.7828, 0.6995, 0.7338], ["O", 0.1512, 0.4995, 0.3272], ["Ti", 0.1861, 0.9489, 0.9973], ["O", 0.9547, 0.3547, 0.1805], ["O", 0.5881, 0.1255, 0.15], ["O", 0.1788, 0.2925, 0.5626], ["Ti", 0.5986, 0.6636, 0.4093], ["O", 0.5928, 0.8546, 0.0945], ["O", 0.4847, 0.7352, 0.4881], ["Ti", 0.4714, 0.7668, 0.639], ["O", 0.407, 0.1341, 0.4838]]}, "structure_after_r2scan": {"lattice_angstrom": [[11.702, -0.062, 0.068], [-0.062, 12.064, 0.001], [0.068, 0.001, 11.44]], "sites_fractional": [["O", 0.0525, 0.9061, 0.0471], ["Si", 0.0103, 0.3128, 0.0676], ["Ti", 0.9646, 0.5561, 0.0122], ["O", 0.7002, 0.1654, 0.4859], ["O", 0.829, 0.4682, 0.6657], ["O", 0.5441, 0.6489, 0.7244], ["Ti", 0.8455, 0.5156, 0.5137], ["Ti", 0.2583, 0.1856, 0.4566], ["O", 0.2802, 0.4746, 0.135], ["Ti", 0.3956, 0.5594, 0.75], ["O", 0.8565, 0.5745, 0.3216], ["O", 0.2373, 0.919, 0.8566], ["Ti", 0.6985, 0.929, 0.0256], ["Ti", 0.8296, 0.4458, 0.2428], ["Ti", 0.8887, 0.7212, 0.3786], ["O", 0.2996, 0.8855, 0.0986], ["N", 0.3563, 0.2538, 0.0641], ["N", 0.975, 0.704, 0.9639], ["O", 0.0835, 0.6769, 0.721], ["O", 0.5672, 0.422, 0.0361], ["O", 0.9219, 0.5487, 0.8441], ["O", 0.0404, 0.3443, 0.6979], ["Ti", 0.5529, 0.4106, 0.3441], ["N", 0.436, 0.9055, 0.7296], ["O", 0.7394, 0.7752, 0.446], ["N", 0.7352, 0.2758, 0.0619], ["N", 0.017, 0.4644, 0.4937], ["O", 0.8293, 0.8564, 0.0402], ["Ti", 0.3091, 0.3373, 0.1991], ["Ti", 0.923, 0.4076, 0.7894], ["O", 0.2534, 0.0253, 0.6559], ["O", 0.7565, 0.0703, 0.0653], ["O", 0.4224, 0.496, 0.6039], ["Ti", 0.8237, 0.1836, 0.934], ["Si", 0.5437, 0.5451, 0.9789], ["O", 0.2334, 0.6863, 0.1697], ["O", 0.1153, 0.8753, 0.5492], ["Ti", 0.2358, 0.3462, 0.7279], ["Ti", 0.7727, 0.7985, 0.6024], ["O", 0.8107, 0.3749, 0.4104], ["Si", 0.1914, 0.5608, 0.1902], ["Si", 0.3238, 0.9849, 0.7688], ["Ti", 0.5811, 0.97, 0.7389], ["O", 0.2311, 0.8538, 0.3148], ["O", 0.8517, 0.0749, 0.8182], ["O", 0.5305, 0.6451, 0.0704], ["O", 0.8514, 0.9252, 0.6322], ["Si", 0.2995, 0.7986, 0.2069], ["O", 0.0659, 0.5531, 0.13], ["O", 0.2134, 0.275, 0.8664], ["Ti", 0.5142, 0.2702, 0.0752], ["Si", 0.1326, 0.0015, 0.5919], ["N", 0.8068, 0.3242, 0.8568], ["N", 0.051, 0.6847, 0.3901], ["O", 0.2422, 0.2487, 0.3217], ["Si", 0.1985, 0.6199, 0.6752], ["Si", 0.4959, 0.3886, 0.633], ["O", 0.9654, 0.2406, 0.5008], ["Si", 0.1088, 0.5635, 0.4385], ["Ti", 0.683, 0.5626, 0.7428], ["N", 0.4594, 0.3433, 0.2399], ["Si", 0.9533, 0.842, 0.9762], ["O", 0.0324, 0.0384, 0.6824], ["O", 0.9572, 0.2007, 0.007], ["O", 0.6434, 0.9477, 0.8834], ["O", 0.4299, 0.7677, 0.2359], ["O", 0.5394, 0.3308, 0.5085], ["O", 0.3204, 0.6895, 0.7035], ["N", 0.4034, 0.3024, 0.7138], ["O", 0.5046, 0.5455, 0.365], ["O", 0.2011, 0.6006, 0.5364], ["Ti", 0.9478, 0.7051, 0.7975], ["Si", 0.7159, 0.169, 0.1567], ["N", 0.6279, 0.8538, 0.646], ["O", 0.6399, 0.6985, 0.263], ["O", 0.9505, 0.8601, 0.3493], ["O", 0.1478, 0.0786, 0.4743], ["O", 0.0061, 0.4045, 0.9604], ["Ti", 0.8271, 0.2276, 0.4193], ["O", 0.3733, 0.098, 0.8307], ["Si", 0.2319, 0.2251, 0.9967], ["Si", 0.9204, 0.9791, 0.7443], ["O", 0.6892, 0.5623, 0.507], ["Si", 0.0484, 0.3385, 0.5517], ["N", 0.6689, 0.5492, 0.8986], ["Si", 0.5486, 0.7398, 0.169], ["O", 0.5327, 0.228, 0.9117], ["O", 0.6025, 0.4292, 0.7089], ["N", 0.5567, 0.1292, 0.6898], ["O", 0.1972, 0.0966, 0.0073], ["Ti", 0.0962, 0.8315, 0.3958], ["O", 0.8252, 0.5053, 0.0801], ["O", 0.1444, 0.2877, 0.0907], ["Ti", 0.7314, 0.408, 0.9813], ["O", 0.679, 0.4248, 0.2477], ["O", 0.8869, 0.6649, 0.535], ["O", 0.4298, 0.5367, 0.9018], ["N", 0.2348, 0.4975, 0.7458], ["Ti", 0.5499, 0.1726, 0.5348], ["O", 0.796, 0.1754, 0.2707], ["N", 0.949, 0.868, 0.8303], ["Si", 0.4672, 0.1944, 0.7923], ["O", 0.7907, 0.6973, 0.7317], ["O", 0.181, 0.5181, 0.3255], ["Ti", 0.1962, 0.9492, 0.0055], ["O", 0.9475, 0.3508, 0.1875], ["O", 0.5788, 0.1589, 0.1714], ["O", 0.1888, 0.3008, 0.5573], ["Ti", 0.6034, 0.6598, 0.4159], ["O", 0.5938, 0.8549, 0.1099], ["O", 0.4944, 0.7398, 0.4931], ["Ti", 0.4859, 0.773, 0.6461], ["O", 0.4078, 0.1419, 0.4742]]}, "run_times": ["r²SCAN and HSE06 on the channel's crystal in our DFT code (4 atoms): 11 s on 16 vCPUs (Intel Xeon).", "melt, quench and vibrations of the glass with PET-MAD, 6 runs (113 atoms): 1,363 to 2,914 s each on 4 vCPUs (AMD EPYC, Intel Xeon).", "r²SCAN relaxation of the glass in our DFT code, 6 runs (113 atoms): 298 to 844 s each on 16 vCPUs (Intel Xeon).", "levels of the glass in our DFT code, once with HSE06 and twice with dielectric-dependent PBE0, 6 runs (113 atoms): 553 to 2,884 s each on 16 vCPUs (AMD EPYC, Intel Xeon).", "melt and quench of the insulator on the channel with PET-MAD, 10 runs (289 atoms): 1,116 to 4,372 s each on 16 vCPUs (AMD EPYC).", "r²SCAN relaxation of the stack in our DFT code, 10 runs (379 atoms): 285 to 872 s each on 16 vCPUs (AMD EPYC, Intel Xeon)."]}